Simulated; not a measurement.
{"formula": "TiOBr", "space_group": "Pmmn", "property": "relaxed structure and ground state", "method": {"name": "PBE0", "program": "dft", "in_general": "The crystal is relaxed with density functional theory in a plane-wave PAW code, using PBE0, a hybrid functional with a quarter of exact exchange, with spin. DFT starts from a learned potential's guess (PET-MAD or PET-OMat) where that lies near the starting structure, and from the starting structure too where the guess goes far. A few collinear magnetic orders are tried wherever a moment survives, and the relaxation keeps the starting symmetry unless such an order lowers it. All this is at 0 K, for perfectly ordered crystals, without zero-point energy, spin–orbit coupling, a Hubbard U or long-range dispersion forces. Here r²SCAN relaxes each crystal first and searches its magnetic orders. PBE0 then relaxes it again on a coarser k-mesh, and its energy is corrected to the usual mesh by the change that r²SCAN shows between the two. In HSE06, where we tested it, that leaves an error of about 2 meV per atom in an insulator, and up to 20 in a metal. Where both functionals give a crystal no moments and a gap of over 0.15 eV, and r²SCAN shows that the coarser mesh displaces its structure, that is corrected in the same way."}, "caution": "Some of these results are doubtful; see the notes after them.", "structure": {"origin_choice": 2, "cell": {"a": 3.515, "b": 3.774, "c": 9.477}, "sites": [["Ti", "2a", 0.25, 0.25, 0.0984], ["O", "2b", 0.25, 0.75, 0.0439], ["Br", "2b", 0.25, 0.75, 0.7055]], "relaxed_in": "PBE0", "starting_structure": "a measured one from the Crystallography Open Database", "before_relaxation": {"space_group": "Pmmn", "origin_choice": 2, "cell": {"a": 3.487, "b": 3.787, "c": 8.529}, "sites": [["Ti", "2a", 0.25, 0.25, 0.1108], ["O", "2b", 0.25, 0.75, 0.055], ["Br", "2b", 0.25, 0.75, 0.672]]}}, "values": {"volume_Å3_per_atom": 20.95, "density_g_per_cm3": 3.8, "band_gap_eV": 2.97, "least_direct_gap_eV": 3.11, "magnetic_order": "antiferromagnetic", "net_spin_moment_μB_per_formula_unit": 0.0, "largest_atomic_spin_moment_μB": 0.68}, "measured": ["Measured at an unlisted temperature: a = 3.487 Å, b = 3.787 Å and c = 8.529 Å (Zeitschrift für anorganische und allgemeine Chemie 387, 137, 1972; COD 1523160). The relaxed volume is 11.6% larger. In the measured cell, the relaxed fractional coordinates put every atom within 0.29 Å of its measured place."], "notes_on_the_results": {"notes": ["Relaxed TiOBr: space group Pmmn, 6 atoms in the primitive cell, 20.95 Å³ per atom, 3.80 g/cm³", "Neighbours: Ti has 4 O (2 at 1.96 and 2 at 2.22 Å, the nearest two 149° apart) and 2 Br at 2.56 Å [TiO₄Br₂ octahedron, uneven bonds, angles 81 to 105°]. O has 4 Ti (2 at 1.96 and 2 at 2.22 Å, the nearest two 149° apart). Br has 2 Ti at 2.56 Å (87° apart). The shortest Ti–Ti distance is 3.18 Å.", "The strongest bonds, judged by their lengths, form layers, and the shortest contact between those is Br–Br at 4.67 Å.", "DFT ends in this structure from the starting structure. From a learned potential's guess it ends in another form, which isn't clearly lower. The other start was tried in r²SCAN alone.", "Formation energy: −2.452 eV per atom, from ω-Ti (space group P6/mmm; PBE0 puts this form 12 meV per atom lower than hcp Ti), O₂ molecules and solid Br₂ (space group Cmce).", "Magnetism: undecided, since PBE0 can't rank its best parallel and opposed orders. The results here are for the one that is antiferromagnetic, with no net moment. Spins are opposed in half of the Ti–Ti pairs at 3.18 Å and in all at 3.51 Å. The spins form alternating (102) layers, 2.8 Å apart. The pairs that O bridges at over 140° are Ti–O–Ti at 3.77 Å (149°), all parallel. The moments within atomic spheres, whose radii are about 0.4 of each atom's shortest bond and so grow with it, are Ti ±0.68 μB. r²SCAN searched the magnetic orders from ten collinear starts, and its best with opposed spins was then relaxed in PBE0, as were parallel spins. In PBE0 it lies 8.2 meV per Ti below them, give or take 12 on these k-meshes, which is too little to rank them. The order that can't be ranked against this one has a net moment. So that difference isn't given as the energy between orders. In r²SCAN itself, the best order with opposed spins lies 11.6 meV per Ti below parallel spins. The parallel state has little or no gap there.", "r²SCAN had relaxed the crystal to 19.40 Å³ per atom.", "Band gap (PBE0): 2.97 eV, indirect. The least direct gap is 3.11 eV. That is in the zone of the magnetic cell, which is twice as large as the crystal's primitive cell and folds its bands. On this structure r²SCAN's gap is 0.26 eV, and its least direct gap is 0.37 eV."]}, "run_times": {"this_calculation": ["r²SCAN single point, 32 runs: from 4 s (6 atoms, 168 k-points, light settings) to 16 s (12 atoms, 96 k-points, spin-polarised, light settings) on 4 vCPUs, summing to 4.4 min.", "r²SCAN single point, 4 runs (spin-polarised): from 7 s (12 atoms, 144 k-points) to 14 s (24 atoms, 54 k-points, light settings) on 16 vCPUs (AMD EPYC), summing to 48 s.", "r²SCAN relaxation, 2 runs (6 atoms): 17 s (144 k-points, spin-polarised, 6 steps) and 21 s (336 k-points, 9 steps) on 4 vCPUs (AMD EPYC).", "r²SCAN relaxation, 10 runs: from 7 s (6 atoms, 294 k-points, spin-polarised, 5 steps) to 57 s (12 atoms, 360 k-points, spin-polarised, 6 steps) on 16 vCPUs, summing to 4.0 min.", "PBE0 single point, 3 runs (spin-polarised): from 16 s (12 atoms, 30 k-points) to 46 s (12 atoms, 54 k-points) on 16 vCPUs, summing to 98 s.", "PBEsol+U single point, 4 runs (spin-polarised): from 3 s (6 atoms, 24 k-points) to 4 s (12 atoms, 12 k-points) on 4 vCPUs (AMD EPYC), summing to 14 s.", "PBEsol+U search for the lowest filling of the orbitals, 2 runs (spin-polarised, light settings): 10 s (6 atoms, 24 k-points) and 24 s (12 atoms, 12 k-points) on 4 vCPUs (AMD EPYC).", "PBE0 single point, 2 runs (spin-polarised): 1.9 min (6 atoms, 108 k-points) and 3.5 min (12 atoms, 54 k-points) on 16 vCPUs.", "PBE0 relaxation, 4 runs (spin-polarised): from 51 s (12 atoms, 36 k-points, 2 steps) to 4.8 min (12 atoms, 54 k-points, 11 steps) on 16 vCPUs, summing to 9.2 min.", "r²SCAN single point with band energies, 3 runs (12 atoms, 144 k-points, spin-polarised): from 8 s (bands at 8 k-points) to 18 s (bands at 153 k-points) on 16 vCPUs, summing to 38 s.", "PBE0 single point with band energies (12 atoms, 30 k-points, bands at 4 k-points, spin-polarised): 21 s on 16 vCPUs (AMD EPYC).", "Together these used 6.2 vCPU-hours."]}}